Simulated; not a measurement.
{"formula": "C6H6AgNO3S", "space_group": "P2_1/c", "property": "point defect", "of": {"defect": "Ag vacancy"}, "method": {"name": "HSE06 supercell at one k-point, with the atoms held where r²SCAN+rVV10 left them after a search in PBEsol, and corrected for its size", "program": "VASP 6.6.1, with our DFT code for the band gap and the permittivities, and pydefect 0.10.1 for the correction", "known_error": "This sort of defect wasn't checked systematically, but donors' levels deeper than 0.1 eV were 0.3 eV from measured ones on average, and anion vacancies' 0.5 eV; it binds localised holes less deeply than our study in r²SCAN, by up to 2 eV in the widest gaps."}, "notes": ["Charges from +3 to −1 were calculated, in a supercell of 72 atoms whose images lie 8.8 Å apart. There, at one mean-value k-point, away from Γ, VASP relaxed eight defect structures with PBEsol, and then, with r²SCAN+rVV10, the best at each charge that the defect held. A relaxation stops, often at its first step in the second functional, once it is predicted to gain under 4 meV more in the first or 8 meV in the second, and that gain is counted. One that runs out of steps may have up to 50 meV left. The size correction (after Kumagai and Oba) uses a static permittivity of 4.2 to 5.2 by axis.", "The remaining notes are on the crystal's structure and ground state.", "r²SCAN+rVV10 puts Cu's and Ag's filled d levels too high, so such a compound's gap is typically 0.6 to 1.1 eV too narrow, and can close."], "caution": "Some of these results are doubtful; see the notes after them.", "values": {"host_band_gap_eV": 4.22, "stable_charges": [0, -1], "further_charges_may_be_stable": true, "transition_levels": [{"charges": "0/-1", "above_valence_band_eV": 0.95, "below_conduction_band_eV": 3.27}]}, "structure": {"cell": {"a": 9.104, "b": 8.778, "c": 9.383, "beta": 100.9}, "sites": [["Ag", "4e", 0.0398, 0.2173, 0.1153], ["C", "4e", 0.3257, 0.093, 0.6258], ["C", "4e", 0.3716, 0.615, 0.7571], ["C", "4e", 0.3812, 0.0334, 0.7633], ["C", "4e", 0.4224, 0.1648, 0.5476], ["C", "4e", 0.4265, 0.676, 0.8941], ["C", "4e", 0.4674, 0.5433, 0.6793], ["O", "4e", 0.1067, 0.5046, 0.7608], ["O", "4e", 0.1247, 0.7263, 0.2069], ["O", "4e", 0.1652, 0.5822, 0.5285], ["N", "4e", 0.1712, 0.0803, 0.5673], ["H", "4e", 0.127, -0.0101, 0.613], ["H", "4e", 0.1519, 0.0657, 0.4573], ["H", "4e", 0.3053, 0.522, 0.3231], ["H", "4e", 0.3513, 0.7319, 0.9546], ["H", "4e", 0.3789, 0.2103, 0.4403], ["H", "4e", 0.4221, 0.4945, 0.5744], ["S", "4e", 0.1792, 0.6202, 0.6827]], "relaxed_in": "r²SCAN+rVV10", "starting_structure": "a measured one from the Crystallography Open Database"}, "ground_state": {"method": "r²SCAN+rVV10", "program": "our DFT code", "energy_above_hull_meV_per_atom": 235, "magnetic_order": "none"}, "notes_on_the_results": {"notes": ["VASP then ran HSE06 on two of the defect's structures and on the perfect cell, with the atoms held. Those are the states that were stable in r²SCAN or might become so, and the hybrid hasn't tested any other charge. The valence-band top is the perfect cell's highest level, moved by r²SCAN's step from its k-point to the true top, and the gap of 4.2 eV is HSE06's by our DFT code.", "As the Fermi level rises through the gap, the defect's charge goes from 0 to −1. (0/−1) lies 0.95 eV above the valence-band top and 3.27 eV below the conduction-band bottom. No positive state was found to be stable in the gap (but no starting structure put a second hole into the first one's distortion).", "Counting from the valence-band top, the study from r²SCAN+rVV10's energies, in the same gap, has (0/−1) at 1.54 eV. That study's energy at a charge of 0 isn't plain r²SCAN's, whose self-interaction tends to spread a carrier. The trapped hole's energy is taken from its orbital, as calculated in the same structure without that carrier.", "At a charge of 0, with one unpaired electron and 63% of the atoms' spin on one N and two C, its nearest N (at first 2.23 Å away) moves about 0.35 Å outwards, its 3 nearest O (at first 2.39 to 2.44 Å away) move about 0.1 Å outwards, and its nearest H (at first 2.69 Å away) moves about 0.15 Å outwards. At a charge of −1, its nearest N (at first 2.23 Å away) moves by under 0.05 Å on average, its 3 nearest O (at first 2.39 to 2.44 Å away) move about 0.1 Å outwards, and its nearest H (at first 2.69 Å away) moves about 0.2 Å inwards.", "With self-interaction taken out, the study in r²SCAN traps a hole 1.54 eV from the valence-band top, at a charge of 0. Methods can differ by half an eV or more on such a carrier, even on one structure.", "HSE06 often makes so wide a gap too narrow, by a few tenths of an eV or, in the widest, by over 2 eV, so levels may lie further from one edge or both than is given, and one just inside the true gap may be missed."]}, "run_times": {"this_property": ["Our DFT code, r²SCAN single point, 2 runs (72 atoms): 11 s (18 k-points) and 20 s (60 k-points) on 16 vCPUs (AMD EPYC).", "Our DFT code, r²SCAN single point with band energies, 5 runs (72 atoms): from 12 s (24 k-points, bands at 4 k-points) to 28 s (18 k-points, bands at 47 k-points) on 16 vCPUs (AMD EPYC), summing to 1.8 min.", "Our DFT code, HSE06 single point with band energies (72 atoms, 8 k-points, bands at 1 k-point): 2.1 min on 32 vCPUs (Intel Xeon).", "Our DFT code, r²SCAN DFPT Γ-point phonons, permittivity and Born charges with their ground state (72 atoms, 18 k-points, further k-points of its own for the field's response): 3.9 min on 16 vCPUs (AMD EPYC).", "pydefect, finite-size charge corrections, 30 runs: 2 to 5 s each on 4 vCPUs, summing to 87 s.", "Its runs, timed or not, include those on the perfect crystal, and the semilocal search for the defect's structures."]}}